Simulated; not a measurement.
{"formula": "Cu2In2SeS3", "space_group": "C2", "property": "point defect", "of": {"defect": "Se on S's site", "site": ["S", "4c", 0.25, 0.7368, 0.7243]}, "method": {"name": "HSE06 supercell at one k-point, with the atoms held where r²SCAN left them after a search in PBEsol, and corrected for its size", "program": "VASP 6.6.1, with our DFT code for the band gap and the permittivities, and pydefect 0.10.1 for the correction", "known_error": "This sort of defect wasn't checked systematically, but donors' levels deeper than 0.1 eV were 0.3 eV from measured ones on average, and anion vacancies' 0.5 eV."}, "notes": ["VASP then ran HSE06 on one of the defect's structures and on the perfect cell, with the atoms held. Those are the states that were stable in r²SCAN or might become so, and the hybrid hasn't tested any other charge. The valence-band top is the perfect cell's highest level, moved by r²SCAN's step from its k-point to the true top, and the gap of 1.1 eV is HSE06's by our DFT code.", "An electron that might trap itself beside it wasn't sought. Only the nearest neighbours are listed, so longer bonds may be left out.", "The remaining notes are on the crystal's structure and ground state.", "r²SCAN puts Cu's and Ag's filled d levels too high, so such a compound's gap is typically 0.6 to 1.1 eV too narrow, and can close."], "caution": "Some of these results are doubtful; see the notes after them.", "structure": {"cell": {"a": 12.565, "b": 5.593, "c": 5.586, "beta": 116.28}, "sites": [["Cu", "4c", 0.1324, 0, 0.3984], ["In", "4c", 0.1263, 0.4805, 0.8717], ["Se", "2a", 0, 0.7727, 0], ["S", "2b", 0, 0.2086, 0.5], ["S", "4c", 0.25, 0.7368, 0.7243]], "relaxed_in": "r²SCAN", "starting_structure": "a calculated one from the Open Quantum Materials Database"}, "values": {"host_band_gap_eV": 1.09, "stable_charges": [0], "transition_levels": []}, "ground_state": {"method": "r²SCAN", "program": "our DFT code", "energy_above_hull_meV_per_atom": 3, "magnetic_order": "none"}, "notes_on_the_results": {"notes": ["Charges from +2 to −2 were calculated, in a supercell of 48 atoms whose images lie 10.5 Å apart. There, at one mean-value k-point, away from Γ, VASP relaxed 14 defect structures with PBEsol, and then, with r²SCAN, the best at each charge that the defect held. A relaxation stops, often at its first step in the second functional, once it is predicted to gain under 4 meV more in the first or 8 meV in the second, and that gain is counted. One that runs out of steps may have up to 50 meV left. The size correction (after Kumagai and Oba) uses a static permittivity of 11.1 to 11.9 by axis, from our DFT code's perturbation theory with r²SCAN. That functional gives this crystal a direct gap of only 0.29 eV, so the permittivity is a rough one, from a coarse k-mesh that avoids the points of high symmetry. Of two sites it is on the one that is lowest at a charge of 0, by 0.01 eV in PBEsol. Its other charges were started only there, and on another site its levels may differ.", "The defect is neutral at every Fermi level, with no level found in the gap. No positive state was found to be stable in the gap. No negative state was found to be stable in the gap.", "Counting from the valence-band top, the study from r²SCAN's energies, in the same gap, has no level in the gap.", "At a charge of 0, it has 2 Cu at 2.42 to 2.46 Å and 2 In at 2.59 Å, where S had 2 Cu at 2.30 Å and 2 In at 2.50 Å."]}, "run_times": {"this_property": ["Our DFT code, r²SCAN single point (8 atoms, 48 k-points): 8 s on 4 vCPUs (AMD EPYC).", "Our DFT code, HSE06 single point (8 atoms, 100 k-points): 77 s on 16 vCPUs (AMD EPYC).", "Our DFT code, r²SCAN single point with band energies (8 atoms, 135 k-points, bands at 4 k-points): 17 s on 4 vCPUs (AMD EPYC).", "Our DFT code, r²SCAN DFPT permittivity and Born charges with their ground state (8 atoms, 48 k-points): 1.9 min on 16 vCPUs (AMD EPYC).", "Our DFT code, r²SCAN DFPT Γ-point phonons with their ground state (8 atoms, 48 k-points): 12 min on 16 vCPUs (AMD EPYC).", "pydefect, finite-size charge corrections, 12 runs: 1 to 2 s each on 4 vCPUs (AMD EPYC), summing to 16 s.", "Its runs, timed or not, include those on the perfect crystal, and the semilocal search for the defect's structures."]}}